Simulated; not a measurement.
{"formula": "K3CuO2", "space_group": "P4_12_12", "property": "Bader charges", "method": {"name": "r²SCAN, with Bader's analysis of the density", "program": "our DFT code", "known_error": "In our tests on over 100 crystals, our DFT code's and VASP's mean charges of an element differed by 0.01 e in the median, and by about 0.3 e at most, in perchlorates, where our DFT code's match a calculation with all the electrons."}, "notes": ["A Bader charge is not an oxidation state: in a salt it's usually smaller, and in an alloy it also counts how the atoms share the space.", "Our own script averages the atoms' charges, and gives any maximum of the density on a bond between two like atoms of a non-metal or metalloid to those atoms.", "The remaining notes are on the crystal's structure and ground state.", "r²SCAN puts Cu's and Ag's filled d levels too high, so such a compound's gap is typically 0.8 to 1.5 eV too narrow, and can close."], "structure": {"cell": {"a": 8.563, "c": 13.178}, "sites": [["K", "4a", 0.0251, 0.0251, 0], ["K", "4a", 0.4419, 0.4419, 0], ["K", "8b", 0.0351, 0.4355, 0.0007], ["K", "8b", 0.1464, 0.7342, 0.8562], ["Cu", "8b", 0.2346, 0.236, 0.1668], ["O", "8b", 0.0251, 0.2365, 0.1674], ["O", "8b", 0.0564, 0.7323, 0.0787]], "relaxed_in": "r²SCAN", "starting_structure": "a calculated one from the Materials Project"}, "values": {"mean_charges_e": {"K": 0.79, "Cu": 0.33, "O": -1.35}, "mean_basin_volumes_Å3": {"K": 20.3, "Cu": 21.4, "O": 19.1}}, "ground_state": {"method": "r²SCAN", "program": "our DFT code", "energy_above_hull_meV_per_atom": 0, "magnetic_order": "none"}, "run_times": {"this_property": ["Our DFT code, r²SCAN single point with Bader charges (48 atoms, 36 k-points): 34 s on 16 vCPUs (AMD EPYC)."]}}